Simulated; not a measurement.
{"formula": "CaAu6Zn4", "space_group": "P-6m2", "property": "relaxed structure and formation energy", "method": {"name": "r²SCAN", "program": "dft", "known_error": "On alloys and other crystals with few anions or none in our tests, it missed measured formation enthalpies by 0.05 eV per atom and volumes by 1.5% on average. Its competing phases and elements may have used any of our builds. Put on one zero, their energies agreed within 0.13 meV per atom in nine of ten, but about one magnetic run in fifty ended in another state."}, "notes": ["A learned potential took the relaxation's first steps, and DFT finished it. No distortion of lower symmetry was looked for, except any that an order of spins or orbitals brings, so the crystal may be unstable against one.", "The values with spin–orbit coupling rest on a further run, with no atom moved. All the others leave it out.", "The hull is built from a list of measured and predicted phases of these elements, in the same method. Most of those were relaxed by a learned potential and then loosely by DFT, which in a few left the potential's cell as it was.", "In our tests the cohesive energies of 22 transition metals missed by 0.4 eV per atom on average, and a compound carries its elements' errors in proportion.", "The states at the Fermi level are averaged over about 0.1 eV.", "A label such as Au1 counts that element's sites, in the structure's order.", "The formation energy is relative to fcc Ca, fcc Au and hcp Zn.", "Our list of phases has no other structure of this formula, so none was compared."], "values": {"formation_energy_eV_per_atom": -0.359, "energy_above_hull_meV_per_atom": 42, "cohesive_energy_eV_per_atom": 2.95, "band_gap_eV": 0.0, "states_at_fermi_level_per_eV_per_atom": 0.35, "unenhanced_sommerfeld_coefficient_mJ_per_K2_per_mol_of_atoms": 0.84, "density_g_per_cm3": 12.49, "volume_Å3_per_atom": 17.93, "magnetic_order": "none", "formation_energy_with_spin_orbit_eV_per_atom": -0.364, "band_gap_with_spin_orbit_eV": 0.0, "states_at_fermi_level_with_spin_orbit_per_eV_per_atom": 0.37, "dimensions_of_bonding": 3, "is_polar": false, "nearest_neighbours_Å": {"Au–Zn": 2.55, "Ca–Au": 3.23}, "neighbours": {"Ca": "6 Au at 3.23 Å and 6 Zn at 3.30 Å", "Au1": "5 Zn (1 at 2.59 and 4 at 2.67 Å) and 6 Au (2 at 2.99 and 4 at 3.07 Å)", "Au2": "4 Zn (2 at 2.55 and 2 at 2.73 Å), 6 Au (4 at 3.07 and 2 at 3.14 Å) and 2 Ca at 3.23 Å [distorted cuboctahedron]", "Zn1": "9 Au (3 at 2.59 and 6 at 2.73 Å) [tricapped trigonal prism]", "Zn2": "6 Au (2 at 2.55 and 4 at 2.67 Å), 2 Zn at 2.98 Å and 2 Ca at 3.30 Å"}, "lowest_mixture_of_other_formulas": [{"formula": "CaAu4Zn2", "space_group": "I4/mmm", "share_of_atoms": 0.636, "formation_energy_eV_per_atom": -0.497, "structure_is_by_analogy": true}, {"formula": "AuZn", "space_group": "P2_13", "share_of_atoms": 0.364, "formation_energy_eV_per_atom": -0.232, "structure_is_by_analogy": true}], "energy_above_that_mixture_meV_per_atom": 42}, "structure": {"cell": {"a": 7.479, "c": 4.071}, "sites": [["Ca", "1a", 0, 0, 0], ["Au", "3j", 0.5335, 0.4665, 0], ["Au", "3k", 0.1932, 0.8068, 0.5], ["Zn", "1c", "1/3", "2/3", 0], ["Zn", "3k", 0.7997, 0.2003, 0.5]], "relaxed_in": "r²SCAN", "before_relaxation": {"source": "a calculated one from the Alexandria database", "space_group": "P-6m2", "cell": {"a": 7.538, "c": 4.158}, "sites": [["Ca", "1a", 0, 0, 0], ["Au", "3j", 0.5337, 0.4663, 0], ["Au", "3k", 0.1935, 0.8065, 0.5], ["Zn", "1c", "1/3", "2/3", 0], ["Zn", "3k", 0.7994, 0.2006, 0.5]]}}, "notes_on_the_results": {"notes": ["The AuZn in the mixture lies 10 meV per atom below a measured form, which is in space group Pm-3m (COD 1510322).", "No lower state came from starting with parallel spins."]}, "run_times": {"relaxation_and_ground_state": ["The learned potential PET-MAD, first guess at the structure, which DFT may not use (11 atoms): 16 s on 4 vCPUs (AMD EPYC).", "r²SCAN single point, 5 runs (11 atoms): from 11 s (225 k-points, light settings) to 27 s (588 k-points) on 4 vCPUs (AMD EPYC), summing to 1.7 min.", "r²SCAN relaxation, 2 runs (11 atoms): 14 s (588 k-points, 5 steps) and 17 s (225 k-points, 8 steps) on 16 vCPUs (AMD EPYC).", "r²SCAN single point with band energies (11 atoms, 270 k-points, bands at 120 k-points): 18 s on 16 vCPUs (AMD EPYC).", "r²SCAN single point with density of states (11 atoms, 112 k-points, 896-point k-mesh for the density of states): 27 s on 4 vCPUs (AMD EPYC).", "r²SCAN+SOC single point with density of states (11 atoms, 112 k-points, 896-point k-mesh for the density of states): 34 s on 16 vCPUs (AMD EPYC).", "Together these used 32 vCPU-minutes."]}}